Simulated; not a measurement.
{"formula": "NH4CsI2", "space_group": "I4_1/amd", "property": "Bader charges", "method": {"name": "r²SCAN+rVV10, with Bader's analysis of the density", "program": "our DFT code", "known_error": "In our tests on over 100 crystals, our DFT code's and VASP's mean charges of an element differed by 0.01 e in the median, and by about 0.3 e at most, in perchlorates, where our DFT code's match a calculation with all the electrons."}, "notes": ["A Bader charge is not an oxidation state: in a salt it's usually smaller, and in an alloy it also counts how the atoms share the space.", "Our own script averages the atoms' charges, and gives any maximum of the density on a bond between two like atoms of a non-metal or metalloid to those atoms.", "The values leave out spin–orbit coupling.", "The remaining notes are on the crystal's structure and ground state.", "The gap in r²SCAN+rVV10 is typically 20 to 30% too narrow, by our tests.", "With spin–orbit coupling a gap in r²SCAN+rVV10 is usually too narrow, so it needn't be nearer the real one than the gap without."], "structure": {"origin_choice": 2, "cell": {"a": 7.444, "c": 14.919}, "sites": [["Cs", "4a", 0, 0.75, 0.125], ["N", "4b", 0, 0.25, 0.375], ["H", "16h", 0, 0.1372, 0.4144], ["I", "8e", 0, 0.25, 0.1364]], "relaxed_in": "r²SCAN+rVV10", "starting_structure": "a calculated one from the Alexandria database"}, "values": {"mean_charges_e": {"Cs": 0.81, "N": -1.14, "H": 0.48, "I": -0.8}, "mean_basin_volumes_Å3": {"Cs": 41.4, "N": 16.5, "H": 3.8, "I": 63.2}}, "ground_state": {"method": "r²SCAN+rVV10", "program": "our DFT code", "energy_above_hull_meV_per_atom": 36, "magnetic_order": "none"}, "notes_on_the_results": {"notes": ["The basins leave out 3% of the cell, where the density is under 0.001 electrons per bohr³."]}, "run_times": {"this_property": ["Our DFT code, r²SCAN+rVV10 single point with Bader charges (16 atoms, 5×5×5 k-mesh): 31 s on 4 vCPUs (Intel Xeon)."]}}